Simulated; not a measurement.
{"conductor": "RuAl (CsCl type)", "space_group": "Pm-3m (221)", "shape": "a free-standing wire along [111]", "atoms_in_the_bare_cut's_repeat": "Al37Ru37", "nominal_diameter_nm_at_r²SCAN's_lattice": 1.56, "series": ["The wires of RuAl (CsCl type) along [111]"], "about": "The ballistic conductance counts the channels that are open along the current, with the atoms at rest. It's the most that this perfect periodic structure could pass, with ideal contacts, and isn't a resistivity: a real line conducts far less once it's longer than a mean free path, and roughness can scatter its surface's states most.", "method": "Plane-wave PAW DFT in VASP, in r²SCAN, PBEsol and RPBE, at 450 eV, with the datasets Al and Ru_pv, about 11 Å of vacuum and no dipole correction. The structure is r²SCAN's, and in PBEsol and RPBE it's scaled evenly to that method's own bulk volume, without being relaxed again. The self-consistent run, which gives the work function, has a Gaussian smearing of 0.06 eV, and k-points that span 60 Å or more. In its fixed potential we took the bands and their slopes at 39 k-points in r²SCAN, on a mesh that is 3 times as fine near the Fermi level. Our own script then continued each level linearly across its cell of that mesh, found the chemical potential at 300 K, and averaged the number of open channels over the electrons' energies. The bulk's values are calculated likewise, along the same direction. The nominal diameter and cross-section are those of a cylinder that holds the conductor's atoms at the bulk's mean volume for an atom. The excess energy is at 0 K, over as much of the bulk crystal as its atoms make. 1 fΩ m² is 10⁻¹⁵ Ω m², and one quantum is 77.5 µS.", "structure_found_by": "Of the round cuts of about this diameter through the crystal, we took the one that breaks the fewest bonds for its girth and keeps near the formula, by a count of bonds and not by DFT. It keeps r²SCAN's bulk lattice along its axis, in the shortest repeat. PBEsol relaxed all its atoms, both as cut and from a shaken start with no symmetry. The shaken one ended no lower, to within 18 meV, so r²SCAN then relaxed the other. Longer repeats and other packings weren't searched, so it needn't be the lowest form, and a real wire might reconstruct or break up. r²SCAN's relaxation has 0.1 eV of smearing, and k-points that span 40 Å or more. With those it also tried a start with parallel moments and one with mixed signs. The cell is 0.130 eV lower with moments, so it was relaxed again with them, and the other methods start from those. Each method's final run also started from larger moments, whose state is taken, with no further relaxation, if it's over 3 meV lower. Another magnetic order may be lower still.", "tests": "Our sums gave free electrons' exact conductance within 1% in one, two and three dimensions, but they can miscount at a node or a small gap, usually upwards, unless the mesh there is very fine. Several metals' bulk conductances are within about 1% of those that a second code, our DFT code, gave by another method, and CoSi's and CuAl2's within 3%. A finer mesh moved most tested bulks' by at most about 1%. In six wires, of Cu, Ru, Mo, NiAl, CoSi and NbAs, a cutoff of 600 eV, 5 Å more vacuum or denser k-points in the self-consistent run moved r²SCAN's conductance by at most 1.3%, its excess energy by 0.2% and its work function by 0.09 eV (2%). Two other settings matter more. ", "lab_check": "The conductance hasn't been checked against measurements. The work functions missed our check, on 24 clean faces of ten elements, in films of 1.5 nm or more, against Derry, Kern and Worth's recommended values (as arXiv:1902.07811 quotes them). On average r²SCAN's were 0.28 eV (5.9%) off, PBEsol's 0.20 eV (4.2%) and RPBE's 0.41 eV (8.7%), mostly too low, where our mark was 5%. Their changes between faces were 38 to 43% off, against a mark of 35%, though about 89% had the right sign.", "doubts": ["Some of these results are doubtful; see the notes after them."], "results": {"r²SCAN": {"ballistic_conductance_along": {"[111]": {"in_quanta_of_2e2_over_h": 11.6, "per_area_of_the_cross_section_per_fOhm_m2": 0.471, "the_bulk's_per_fOhm_m2": 1.39, "over_the_bulk's": 0.34, "quanta_with_the_chemical_potential_shifted_by_eV": {"-0.2": 14.5, "-0.1": 14.4, "+0.1": 11.4, "+0.2": 12.2}, "percent_in_the_up_spin": 41, "conductivity_over_the_bulk's_if_all_states_had_one_lifetime": 0.136}}, "density_of_states_at_the_chemical_potential_per_eV_and_atom_of_the_conductor": 0.632, "the_bulk's_density_of_states": 0.773, "work_function_eV": 4.67, "excess_energy_eV_per_atom": 0.556, "excess_energy_per_nominal_surface_J_m2": 2.61, "moments_in_the_atoms'_spheres_muB": {"least": -0.1, "most": 0.83, "sum": 9.99}}, "PBEsol": {"lengths_scaled_by": 0.9978, "ballistic_conductance_along": {"[111]": {"in_quanta_of_2e2_over_h": 11.7, "per_area_of_the_cross_section_per_fOhm_m2": 0.479, "the_bulk's_per_fOhm_m2": 1.39, "over_the_bulk's": 0.344, "quanta_with_the_chemical_potential_shifted_by_eV": {"-0.2": 17.5, "-0.1": 13.7, "+0.1": 12.3, "+0.2": 10.3}, "conductivity_over_the_bulk's_if_all_states_had_one_lifetime": 0.114}}, "density_of_states_at_the_chemical_potential_per_eV_and_atom_of_the_conductor": 1.0, "the_bulk's_density_of_states": 0.794, "work_function_eV": 4.74, "excess_energy_eV_per_atom": 0.577, "excess_energy_per_nominal_surface_J_m2": 2.72, "moments_in_the_atoms'_spheres_muB": "none"}, "RPBE": {"lengths_scaled_by": 1.0125, "ballistic_conductance_along": {"[111]": {"in_quanta_of_2e2_over_h": 12.1, "per_area_of_the_cross_section_per_fOhm_m2": 0.48, "the_bulk's_per_fOhm_m2": 1.35, "over_the_bulk's": 0.355, "quanta_with_the_chemical_potential_shifted_by_eV": {"-0.2": 17.7, "-0.1": 13.7, "+0.1": 11.9, "+0.2": 10.4}, "percent_in_the_up_spin": 47, "conductivity_over_the_bulk's_if_all_states_had_one_lifetime": 0.123}}, "density_of_states_at_the_chemical_potential_per_eV_and_atom_of_the_conductor": 0.983, "the_bulk's_density_of_states": 0.855, "work_function_eV": 4.52, "excess_energy_eV_per_atom": 0.484, "excess_energy_per_nominal_surface_J_m2": 2.22, "moments_in_the_atoms'_spheres_muB": {"least": -0.02, "most": 0.26, "sum": 3.28}}}, "agreement_on_the_conductance_per_area": {"[111]": {"range_across_methods_as_percent_of_their_mean": 2, "it_is": "below the bulk's in every method"}}, "inside_the_wire": {"about": "In r²SCAN. The shares of the conductance along [111] weigh each state by its projections on the atoms' spheres, which favour d orbitals.", "a_bond_joins_atoms_of_the_ideal_cut_within_A": 3.1, "percent_of_the_bulk's_bonds_lost": 16, "mean_change_in_a_bond's_length_percent": -0.7, "widest_distance_across_between_nuclei_A": 14.3, "percent_of_atoms_that_lost_a_bond": 49, "percent_of_the_conductance_on_those": 50}, "structure_in_r²SCAN": {"repeat_A": [[5.1668, 0.0, 0.0]], "currents'_directions": {"[111]": [1.0, 0.0, 0.0]}, "atoms_A": [["Ru", 0.0, 6.4, 11.085], ["Al", 2.583, 6.4, 11.085], ["Ru", 3.439, 7.61, 13.181], ["Ru", 3.439, 3.98, 11.085], ["Ru", 1.728, 5.19, 8.99], ["Al", 0.86, 7.608, 13.178], ["Al", 4.307, 5.192, 8.992], ["Ru", 1.728, 8.82, 11.085], ["Ru", 1.728, 5.19, 13.181], ["Al", 4.307, 8.817, 11.085], ["Al", 0.86, 7.608, 8.992], ["Al", 0.86, 3.983, 11.085], ["Ru", 3.439, 7.61, 8.99], ["Al", 4.307, 5.192, 13.178], ["Ru", 0.0, 10.023, 13.177], ["Ru", 0.0, 2.777, 8.994], ["Al", 2.583, 10.057, 13.196], ["Al", 2.583, 2.743, 8.974], ["Ru", 0.0, 6.4, 15.268], ["Ru", 0.0, 6.4, 6.902], ["Al", 2.583, 6.4, 15.308], ["Al", 2.583, 10.057, 8.974], ["Al", 2.583, 6.4, 6.862], ["Ru", 0.0, 10.023, 8.994], ["Ru", 0.0, 2.777, 13.177], ["Al", 2.583, 2.743, 13.196], ["Ru", 1.684, 8.806, 15.252], ["Ru", 3.483, 3.994, 6.918], ["Al", 4.268, 8.797, 15.238], ["Al", 0.899, 4.003, 6.933], ["Ru", 3.483, 11.212, 11.085], ["Ru", 3.483, 3.994, 15.253], ["Ru", 1.684, 8.806, 6.918], ["Ru", 1.684, 1.588, 11.085], ["Al", 0.899, 11.195, 11.085], ["Al", 0.899, 4.002, 15.238], ["Al", 4.267, 8.798, 6.933], ["Al", 4.267, 1.605, 11.085], ["Ru", 1.687, 1.565, 6.849], ["Al", 4.258, 1.536, 6.946], ["Ru", 3.48, 0.314, 9.016], ["Ru", 3.48, 11.235, 15.321], ["Ru", 1.687, 12.486, 13.154], ["Ru", 3.48, 7.651, 17.39], ["Ru", 1.687, 5.149, 17.39], ["Ru", 3.48, 7.651, 4.78], ["Ru", 3.48, 0.314, 13.154], ["Ru", 1.687, 5.149, 4.781], ["Al", 0.909, 11.264, 15.224], ["Al", 4.258, 12.416, 13.228], ["Al", 0.909, 7.552, 17.366], ["Al", 4.258, 12.416, 8.943], ["Al", 4.258, 5.247, 17.366], ["Al", 0.909, 11.264, 6.946], ["Al", 0.909, 7.553, 4.804], ["Al", 4.258, 5.248, 4.804], ["Al", 0.909, 0.384, 8.942], ["Ru", 1.687, 12.486, 9.016], ["Ru", 3.48, 11.235, 6.849], ["Ru", 1.687, 1.565, 15.321], ["Al", 4.258, 1.536, 15.224], ["Al", 0.909, 0.384, 13.228], ["Al", 2.639, 2.817, 4.88], ["Ru", -0.035, 9.965, 17.26], ["Ru", 0.035, 2.835, 4.911], ["Al", 2.528, 9.983, 17.291], ["Ru", 0.035, 13.53, 11.085], ["Ru", -0.035, -0.73, 11.085], ["Al", 2.639, 13.566, 11.085], ["Al", 2.528, -0.766, 11.085], ["Al", 2.639, 2.817, 17.291], ["Al", 2.528, 9.983, 4.88], ["Ru", 0.035, 2.835, 17.26], ["Ru", -0.035, 9.965, 4.911]], "their_moments_muB": [-0.1, 0.0, -0.03, -0.03, -0.03, 0.0, 0.0, -0.03, -0.03, 0.0, 0.0, 0.0, -0.03, 0.0, 0.1, 0.1, -0.01, -0.01, 0.1, 0.1, -0.01, -0.01, -0.01, 0.1, 0.1, -0.01, 0.2, 0.2, -0.01, -0.01, 0.2, 0.2, 0.2, 0.2, -0.01, -0.01, -0.01, -0.01, 0.3, -0.02, 0.3, 0.3, 0.3, 0.3, 0.3, 0.3, 0.3, 0.3, -0.02, -0.02, -0.02, -0.02, -0.02, -0.02, -0.02, -0.02, -0.02, 0.3, 0.3, 0.3, -0.02, -0.02, -0.02, 0.82, 0.82, -0.02, 0.82, 0.82, -0.02, -0.02, -0.02, -0.02, 0.82, 0.82]}, "notes_on_the_results": {"doubts": ["It has moments in r²SCAN, unlike the bulk in these runs. r²SCAN tends to overestimate a metal's moments, so they may be too large or spurious.", "The methods differ by over half on the largest moment, which is part of their spread."]}, "run_times": ["r²SCAN relaxation of a bulk crystal, in VASP (2 atoms): 20 s on 16 vCPUs (AMD EPYC).", "r²SCAN bands of a bulk crystal, in VASP (2 atoms): 431 s on 16 vCPUs (Intel Xeon).", "PBEsol relaxation of a bulk crystal, in VASP, 2 runs (2 atoms): 6 to 12 s each on 16 vCPUs (AMD EPYC, Intel Xeon).", "PBEsol bands of a bulk crystal, in VASP (2 atoms): 132 s on 16 vCPUs (Intel Xeon).", "RPBE relaxation of a bulk crystal, in VASP, 2 runs (2 atoms): 7 to 16 s each on 16 vCPUs (AMD EPYC).", "RPBE bands of a bulk crystal, in VASP (2 atoms): 176 s on 16 vCPUs (Intel Xeon).", "PBEsol relaxation of a wire, in VASP, 2 runs (74 atoms): 3,065 to 3,437 s each on 32 vCPUs (AMD EPYC, Intel Xeon).", "r²SCAN relaxation of a wire, in VASP, 2 runs (74 atoms): 5,744 to 9,803 s each on 32 vCPUs (AMD EPYC).", "r²SCAN single point of a wire, in VASP, 3 runs (74 atoms): 3,668 to 5,384 s each on 32 vCPUs (AMD EPYC, Intel Xeon).", "r²SCAN bands of a wire, in VASP (74 atoms): 31,151 s on 32 vCPUs (Intel Xeon).", "r²SCAN single point of a bulk crystal, in VASP (2 atoms): 97 s on 16 vCPUs (AMD EPYC).", "PBEsol bands of a wire, in VASP (74 atoms): 21,089 s on 32 vCPUs (AMD EPYC).", "PBEsol single point of a wire, in VASP (74 atoms): 3,520 s on 32 vCPUs (AMD EPYC).", "PBEsol single point of a bulk crystal, in VASP (2 atoms): 22 s on 16 vCPUs (AMD EPYC).", "RPBE bands of a wire, in VASP (74 atoms): 22,907 s on 32 vCPUs (AMD EPYC).", "RPBE single point of a wire, in VASP (74 atoms): 3,166 s on 32 vCPUs (AMD EPYC).", "RPBE single point of a bulk crystal, in VASP (2 atoms): 40 s on 16 vCPUs (Intel Xeon)."]}